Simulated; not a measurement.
{"formula": "ZnMo2O4", "space_group": "Fd-3m", "property": "lattice thermal conductivity", "of": {"temperature_K": 600}, "method": {"name": "the phonons' Boltzmann equation with three-phonon, four-phonon and isotope scattering but none by spins, and wave-like tunnelling between branches, on forces from r²SCAN+U", "program": "The DFT code, phono3py 4.13 and FourPhonon 1.3, with our own scripts for the force constants", "known_error": "In our test of r²SCAN near 300 K on 44 crystals that are bonded in three dimensions, it lay typically 13% above single crystals' measured values and 50% above polycrystals', and one in ten was off by a factor of 2. None of those was a metal or a magnet, or held hydrogen."}, "notes": ["The crystal is taken as perfectly ordered, and any mixing of its elements on one kind of site, as in a solid solution, would usually lower the conductivity, and greatly if their masses differ widely.", "The conductivity is a mean over directions, for the perfect lattice as it is at 0 K, whether or not that survives to this temperature.", "The force constants were fitted to the forces in 22 randomly displaced supercells, with Born charges found by perturbation theory with PBEsol+U, on the crystal as relaxed in that, with a U of 4.38 eV on Mo.", "The strongest bonds set the cubic forces' share, which says little of a loosely held atom.", "The carriers' medians are weighted by the heat that each mode carries, and that of the free path needn't be the product of the other two. These medians follow whichever modes still carry the heat, so more scattering can raise them.", "Branches are counted from the lowest at each wavevector.", "The phonons' mesh has 729 wavevectors, and a listed mode's share of the heat is that of all its equivalent wavevectors together. The modes nearest Γ also stand for the longer waves that the mesh misses, so their shares, and those of the lowest frequencies, depend on the mesh. The four-phonon rates are sampled at random, so the lifetime and share of a mode that is scattered mostly that way can be far off.", "Tunnelling between branches is in the conductivity, and is left out of the shares of the heat and of the medians.", "The grains' walls are taken to scatter every phonon.", "The heat capacity and the diffusivity too are the vibrations' alone.", "Wavevectors q are in the reciprocal axes of the conventional cell.", "The remaining notes are on the crystal's structure and ground state.", "The gap in r²SCAN+U may be too narrow, but a U on Mo or W can also open a gap in a crystal that is really a metal.", "r²SCAN+U can choose the wrong magnetic order, or give one to a crystal that really has none."], "caution": "The crystal's structure or ground state is in some doubt; see the notes after the results.", "structure": {"origin_choice": 2, "cell": {"a": 8.763}, "sites": [["Zn", "8a", 0.125, 0.125, 0.125], ["Mo", "16d", 0.5, 0.5, 0.5], ["O", "32e", 0.2558, 0.2558, 0.2558]], "relaxed_in": "r²SCAN+U (U = 2.7 eV on Mo)", "starting_structure": "a calculated one from the Materials Project"}, "values": {"conductivity_W_per_m_K": 12, "isotopically_pure_conductivity_W_per_m_K": 13, "conductivity_in_100_nm_grains_W_per_m_K": 8.1, "frequency_below_which_heat_is_carried_in_100_nm_grains_cm-1": {"50%": 89, "90%": 186}, "percent_of_heat_by_the_lowest_three_branches_in_100_nm_grains": 69, "lattice_thermal_diffusivity_mm2_per_s": 3.9, "isochoric_heat_capacity_MJ_per_m3_K": 3.21, "heat_carriers": {"median_free_path_nm": 48, "median_speed_km_per_s": 3.0, "median_lifetime_ps": 14, "percent_of_heat_capacity_that_carries_half_the_heat": 1.5}, "frequency_below_which_heat_is_carried_cm-1": {"50%": 73, "90%": 166}, "percent_of_heat_by_frequency_cm-1": {"0 to 40": 18, "40 to 60": 21, "60 to 80": 17, "80 to 100": 14, "100 to 120": 10, "120 to 140": 6, "140 to 160": 3, "160 to 180": 5, "180 to 200": 2, "over 200": 5}, "percent_of_heat_by_branch": {"1": 32, "2": 29, "3": 18, "4": 4, "5": 2, "6": 1, "7 to 42": 14}, "modes_that_carry_the_most_heat": [{"branch": 3, "at": "q = (1/9, 1/9, 1/9)", "equivalent_wavevectors": 8, "frequency_cm-1": 42, "speed_km_per_s": 5.8, "lifetime_ps": 29, "percent_of_heat": 3.9}, {"branch": 1, "at": "q = (1/3, 1/9, 1/9)", "equivalent_wavevectors": 24, "frequency_cm-1": 39, "speed_km_per_s": 3.0, "lifetime_ps": 41, "percent_of_heat": 3.2}, {"branch": 2, "at": "q = (1/3, 1/9, 1/9)", "equivalent_wavevectors": 24, "frequency_cm-1": 41, "speed_km_per_s": 3.2, "lifetime_ps": 36, "percent_of_heat": 3.1}, {"branch": 2, "at": "q = (1/9, 1/9, 1/9)", "equivalent_wavevectors": 8, "frequency_cm-1": 20, "speed_km_per_s": 2.7, "lifetime_ps": 100, "percent_of_heat": 3.0}, {"branch": 1, "at": "q = (1/9, 1/9, 1/9)", "equivalent_wavevectors": 8, "frequency_cm-1": 20, "speed_km_per_s": 2.7, "lifetime_ps": 100, "percent_of_heat": 3.0}, {"branch": 3, "at": "q = (1/3, 1/9, 1/9)", "equivalent_wavevectors": 24, "frequency_cm-1": 81, "speed_km_per_s": 5.6, "lifetime_ps": 9.5, "percent_of_heat": 2.6}, {"branch": 2, "at": "q = (2/9, 0, 0)", "equivalent_wavevectors": 6, "frequency_cm-1": 24, "speed_km_per_s": 3.0, "lifetime_ps": 94, "percent_of_heat": 2.4}, {"branch": 1, "at": "q = (2/9, 0, 0)", "equivalent_wavevectors": 6, "frequency_cm-1": 24, "speed_km_per_s": 3.0, "lifetime_ps": 94, "percent_of_heat": 2.4}], "heat_capacity_weighted_anharmonic_linewidth_percent_of_frequency": 1.4, "cubic_forces_at_classical_thermal_displacements_percent_of_harmonic": 23, "four_phonon_percent_of_heat_carrying_phonons_scattering": 23, "tunnelling_percent_of_conductivity": 4}, "ground_state": {"method": "r²SCAN+U", "program": "dft", "energy_above_hull_meV_per_atom": 0, "magnetic_order": "antiferromagnetic"}, "notes_on_the_results": {"notes": ["The forces are those of the antiferromagnetic state that was calculated, at 0 K. Its spins then have less symmetry than the crystal, so the fit averages the force constants over their domains, and misses the harmonic forces by 12.4%. Heat that the spins carry is left out, and so is their scattering of phonons. That scattering would lower the lattice's part, above all where the spins are disordered. In our test at 300 K, MnF₂, MnO and MnTe, and NiO and Fe₂O₃ with a U, came out at 0.7 to 1.4 times their measured conductivities, but Cr₂O₃ at 3.4 times.", "The conductivity would be 31% higher without four-phonon scattering, and unchanged in the relaxation-time approximation.", "Our own correction for the longest sound waves, which phono3py's mesh samples poorly, gives 9% of the conductivity.", "Tunnelling isn't calculated again for the mean values without four-phonon scattering, with one isotope of each element and in grains, but is held at 0.50 W/(m K).", "By the fitted force constants, the lowest optical mode at Γ is 149 cm⁻¹, with 47% of its kinetic energy on Mo, 41% on Zn and 11% on O; and the lowest mode of the waves that double the cell, at L, is 78 cm⁻¹, moving the atoms mostly across the wavevector, with 69% of its kinetic energy on Mo and 21% on O. But a separate calculation by frozen waves gave 114 cm⁻¹ for the lowest optical mode at Γ. So at least one of the two calculations is off there, and the conductivity may be too.", "A separate calculation of its harmonic spectrum, by frozen waves, found no imaginary mode at its own wavevectors.", "The remaining notes are on the crystal's structure and ground state.", "The crystal's relaxation began in space group R-3m with 14 atoms in the primitive cell, and ended within 0.03 Å of the higher symmetry of space group Fd-3m.", "In its magnetic order, a distortion strains the crystal by up to 0.9% and shifts atoms by up to 0.04 Å, which is averaged out in the structure that is given.", "A U works against bonds between atoms of Mo or W, and favours moments in their place: in our tests with r²SCAN, it removed the pairs of MoO₂'s measured structure, and took the real La₂Mo₂O₇ from 9 to 67 meV per atom above the hull. Here such atoms have moments and lie near enough to bond, so those moments, the structure and any gap may be false, and the crystal may seem more stable than it is."]}, "run_times": {"this_property": ["Drawing of randomly displaced supercells: 2 s on 4 vCPUs (Intel Xeon).", "r²SCAN+U single point, 26 runs (spin-polarised): from 20 s (112 atoms, 2 k-points) to 91 s (140 atoms, 6 k-points) on 16 vCPUs (AMD EPYC), summing to 18 min.", "PBEsol+U single point, 2 runs (28 atoms, spin-polarised): 20 s (36 k-points) and 29 s (108 k-points) on 4 vCPUs (AMD EPYC).", "PBEsol+U relaxation (28 atoms, 36 k-points, spin-polarised, 8 steps): 33 s on 16 vCPUs (AMD EPYC).", "PBEsol+U single point with band energies, 2 runs (28 atoms, 108 k-points, spin-polarised): 20 s (bands at 12 k-points) and 32 s (bands at 42 k-points) on 16 vCPUs (AMD EPYC).", "PBEsol+U DFPT permittivity and Born charges with their ground state (28 atoms, 75 k-points, 144-point k-mesh for the field's response in a reduced basis, spin-polarised): 4.5 min on 16 vCPUs (AMD EPYC).", "phono3py and FourPhonon, phonon Boltzmann transport with three-phonon scattering and randomly sampled four-phonon processes, after a fit of force constants to given forces (14 atoms, 729 three-phonon q-points): 85 s on 16 vCPUs (Intel Xeon).", "Together these used 6.9 vCPU-hours."]}}